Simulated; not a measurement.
{"material": "amorphous As₄₈In₁₇Se₃₅", "nominal_atomic_percent": {"As": 48.0, "In": 17.0, "Se": 35.0}, "how_its_cells_were_made": "A learned potential (a NEP) cooled 6 melts of about 100 atoms (starting temperature 1200 K) at 0.7 K/ps, under 0.3 GPa, and another, PET-MAD, annealed them. VASP, in r²SCAN+rVV10 without spin, then relaxed each glass's atoms and volume at 0 K. The melts were cooled under a load, which was chosen to bring six trial glasses near their measured densities. So fast a quench leaves more disorder than a real glass has, and the composition may really crystallise or unmix.", "cell": "Number 3 of 6. One cell's values scatter about the glass's.", "atoms_in_the_cell": {"As": 47, "In": 17, "Se": 34}, "structure": {"method": "A learned potential's quench, last relaxed in r²SCAN+rVV10 by our DFT code.", "cubic_cell_side_angstrom": 13.811, "positions_angstrom": {"As": [[4.63, 2.58, 6.66], [10.22, 4.12, 4.43], [9.78, 2.01, 13.34], [6.42, 2.66, 10.91], [3.75, 9.38, 1.47], [11.31, 12.23, 13.56], [6.6, 6.64, 1.08], [5.14, 0.17, 9.32], [0.09, 3.14, 12.96], [1.71, 2.1, 1.9], [9.15, 9.91, 11.28], [7.48, 4.15, 12.6], [3.72, 1.77, 3.4], [5.08, 2.76, 1.52], [5.55, 5.67, 12.89], [6.25, 7.65, 11.57], [1.35, 10.96, 12.7], [11.52, 2.12, 10.06], [4.74, 4.1, 9.78], [7.02, 0.82, 7.83], [7.86, 2.82, 8.92], [11.19, 8.62, 12.09], [2.45, 5.99, 12.01], [1.53, 3.84, 11.06], [0.11, 6.8, 12.21], [7.32, 4.48, 2.16], [11.02, 12.72, 11.14], [7.93, 8.65, 13.02], [2.81, 4.11, 5.8], [4.54, 7.13, 2.29], [9.12, 5.39, 11.29], [2.67, 8.83, 13.11], [13.43, 5.21, 10.33], [9.4, 5.87, 6.03], [13.7, 5.24, 0.37], [9.65, 6.92, 13.17], [3.59, 2.08, 8.85], [11.82, 0.81, 0.01], [9.55, 0.99, 11.13], [7.57, 6.54, 9.86], [6.15, 4.29, 7.73], [13.37, 9.21, 3.58], [2.36, 5.44, 0.66], [13.06, 0.37, 10.92], [9.09, 8.43, 9.28], [3.07, 3.14, 0.12], [11.89, 3.87, 11.74]], "In": [[13.12, 2.21, 5.87], [2.12, 6.65, 9.1], [8.34, 12.41, 8.31], [1.74, 11.53, 8.96], [6.24, 7.64, 4.26], [8.9, 9.76, 5.76], [5.19, 10.23, 7.52], [9.47, 13.63, 4.59], [12.99, 5.52, 6.99], [12.23, 12.45, 6.85], [10.21, 7.76, 2.87], [4.52, 9.98, 11.48], [8.26, 0.44, 1.0], [13.21, 13.17, 3.05], [2.14, 8.0, 5.61], [2.34, 11.96, 4.74], [3.92, 12.89, 0.67]], "Se": [[9.95, 5.2, 2.29], [3.12, 12.33, 11.66], [3.72, 6.15, 6.65], [12.63, 4.44, 4.48], [1.01, 0.62, 4.75], [0.98, 3.57, 7.49], [11.29, 11.78, 4.31], [6.66, 4.92, 4.38], [10.62, 4.96, 7.85], [1.43, 0.05, 0.74], [5.71, 0.95, 0.04], [3.33, 9.21, 9.12], [4.33, 13.28, 3.38], [6.87, 8.24, 6.74], [0.1, 13.72, 8.69], [0.18, 7.84, 7.36], [5.52, 10.78, 0.51], [11.3, 7.62, 9.92], [6.67, 10.77, 9.66], [10.45, 10.88, 7.98], [10.84, 7.79, 5.49], [3.97, 9.88, 5.11], [8.12, 9.23, 3.14], [0.65, 10.95, 6.51], [9.13, 11.82, 0.57], [7.57, 12.01, 5.7], [11.73, 1.33, 2.35], [10.9, 1.03, 6.6], [0.14, 10.35, 10.75], [3.88, 12.72, 7.63], [0.88, 11.05, 2.58], [12.15, 8.81, 1.56], [1.21, 7.49, 3.27], [7.84, 1.33, 3.39]]}}, "density": {"method": "The volume that VASP's r²SCAN+rVV10 gave after the learned potential's quench.", "known_error": "It was about 4% under the measured density in 32 chalcogenide glasses and films.", "g_per_cm3": 5.14}, "thermal_conductivity": {"method": "Calculated by the harmonic theory of Allen and Feldman, in r²SCAN+rVV10 without spin, by our plane-wave PAW DFT code. That relaxed the cell's atoms again at its volume, to 0.003 eV/Å, and found its force constants by perturbation theory, at 300 eV and Γ. They were interpolated to 4×4×4 wavevectors, with the long-ranged forces of the Born charges. A mode's diffusivity sums its couplings to the others by the heat flux, and we gave that sum's delta function a Gaussian's standard deviation of 0.46 meV, which is four spacings of the lower half of the modes. The modes have Bose–Einstein statistics, and the structure is frozen at every temperature. Anharmonicity, the long free paths of sound waves, any electrons' heat and a film's interfaces are left out.", "known_error": "It usually reads low, and it failed its check on changes. For about 35 chalcogenide glasses and films at room temperature, it gave a median of about 0.75 of the measured value, and 0.6 to 1.15 for eight in ten. Most bulk selenides read about 0.7, as did Ge₂Sb₂Te₅, the best-measured film, while one laboratory's films and two Te-rich glasses mostly read high. It followed the changes among bulk Ge–Ga–Se glasses, but among like tellurides it did worse than assuming none. Other temperatures are unchecked, and many such glasses soften or crystallise below 600 K.", "at_300_k_w_per_m_k": 0.167, "along_x_y_and_z_at_300_k_w_per_m_k": [0.166, 0.184, 0.15], "by_temperature_w_per_m_k": {"100 K": 0.149, "150 K": 0.159, "200 K": 0.163, "250 K": 0.165, "300 K": 0.167, "400 K": 0.168, "500 K": 0.168, "600 K": 0.169}}, "dielectric_response": {"method": "Perturbation theory in r²SCAN+rVV10 by our DFT code, on one shifted k-point, with the ions' part from the harmonic modes at Γ. One soft mode can dominate that part in a cell.", "known_error": "These weren't checked against measurements, and defect levels in a quenched cell's gap can inflate them. In 99 chalcogenide cells the electronic constant was a median 6% above that of a method in VASP, and the static one 9%.", "electronic_dielectric_constant": 11.1, "static_dielectric_constant": 19.2, "mean_born_charges_e": {"As": 0.3, "In": 3.25, "Se": -2.04}}, "run_times": ["r²SCAN+rVV10 relaxation, perturbation theory with a field and Allen–Feldman sums in our DFT code (98 atoms): 906 s on 16 vCPUs (AMD EPYC)."]}